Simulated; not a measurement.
{"formula": "BaMnS2", "space_group": "P4/nmm", "property": "effective masses", "method": {"name": "r²SCAN+rVV10 without spin–orbit coupling or phonons, as the bare bands' conductivity masses, averaged over each edge's carriers at 300 K", "program": "The DFT code and BoltzTraP2 26.3.1", "known_error": "We have no test on magnets, whose masses depend strongly on the functional."}, "notes": ["A carrier's mass is the harmonic mean over directions.", "The distance to the next band is the least at one k-point, among the states within 0.1 eV of the edge.", "The masses are averaged over magnetic domains.", "The moments are held in their order, which a real crystal may have lost at 300 K. Another order, even of nearly the same energy, can halve or double a heavy mass.", "The remaining notes are on the crystal's structure and ground state.", "Without a U, the gap in r²SCAN+rVV10 of a compound with moments on an open d shell can be several times too narrow.", "r²SCAN+rVV10 can choose the wrong magnetic order, or give one to a crystal that really has none."], "caution": "The crystal's structure or ground state is in some doubt; see the notes after the results.", "values": {"electron_mass_mₑ": 1.2, "electron_masses_by_direction_mₑ": {"in the ab plane": 0.95, "along c": 2.8}, "electron_density_of_states_mass_mₑ": 1.5, "effective_density_of_conduction_states_at_300_K_per_cm3": 4.8e+19, "distance_to_the_next_conduction_band_of_its_spin_eV": 0.02, "hole_mass_mₑ": 0.73, "hole_masses_by_direction_mₑ": {"in the ab plane": 0.49, "along c": 38}, "hole_density_of_states_mass_mₑ": 1.4, "effective_density_of_valence_states_at_300_K_per_cm3": 4.4e+19, "distance_to_the_next_valence_band_of_its_spin_eV": 0.21}, "structure": {"origin_choice": 2, "cell": {"a": 4.663, "c": 9.001}, "sites": [["Ba", "2c", 0.25, 0.25, 0.3037], ["Mn", "2c", 0.25, 0.25, 0.9074], ["S", "2a", 0.75, 0.25, 0], ["S", "2c", 0.25, 0.25, 0.6468]], "relaxed_in": "r²SCAN+rVV10", "starting_structure": "a calculated one from the Alexandria database"}, "ground_state": {"method": "r²SCAN+rVV10", "program": "dft", "energy_above_hull_meV_per_atom": 37, "magnetic_order": "antiferromagnetic"}, "notes_on_the_results": {"notes": ["The magnetic cell is twice as large as the crystal's primitive cell. That folds the bands, so the next band can be the same one, brought from another wavevector.", "The remaining notes are on the crystal's structure and ground state.", "The crystal lies 37 meV per atom above another structure of this formula, one from the Materials Project in space group Pnma."]}, "run_times": {"this_property": ["r²SCAN+rVV10 single point with band energies, 6 runs (16 atoms, 96 k-points, spin-polarised): from 13 s (bands at 36 k-points) to 59 s (bands at 320 k-points) on 16 vCPUs (AMD EPYC), summing to 3.6 min.", "BoltzTraP2, band interpolation and Boltzmann transport (16 atoms, 14 bands, 659 irreducible k-points): 15 s on 4 vCPUs (AMD EPYC).", "Together these used 59 vCPU-minutes."]}}